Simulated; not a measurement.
{"what": "Modifying a surface, as before an etch: OH replaced by F, on α-cristobalite SiO₂(101) with 4.9 single silanols per nm²", "coverage": "6 exchanges in the cell, which is 3.7 per nm², or 3/2 for each (1×1) cell of the unreconstructed face", "series": "The coverage changes, through 1, 2, 4, 6 and 8 in the cell.", "method": "Plane-wave PAW DFT in our DFT code, with a smooth cutoff centred on 570 eV, a Γ-centred 2×2 mesh, a dipole correction, and Gaussian smearing of 0.02 eV, extrapolated to zero. Slabs and gases were relaxed in r²SCAN+rVV10. RPBE, rev-vdW-DF2 and HSE06 are single points on the r²SCAN+rVV10 structures and lattice, and of those only rev-vdW-DF2 has dispersion. The cell keeps the untreated lattice, so a modified layer can be strained. Energies have no zero-point, thermal or spin–orbit terms, and none is a barrier. Each slab's energy had a search for lower electronic states, spin-polarised ones included (a lighter one in HSE06). Each gas is the lowest of a few shapes, in each functional's own lowest spin, which needn't be the measured ground state.", "starting_surface": "H₁₆O₆₄Si₃₂, over 163.2 Å². The slab was cut from the bulk crystal, with two sheets of tetrahedra. Its lowest layers are held at the bulk's places, and their cut bonds are capped with H. Its top was annealed with the learned potential PET-MAD-S 1.6, and r²SCAN+rVV10 then chose among several forms.", "search": "Basin hopping with short anneals, on the learned potentials PET-MAD-XS and PET-MAD-S (1.6), which have no spin, tried 6,676 structures, with the added atoms on the surface, in its bonds and beneath it. The lowest structures with other added elements were also tried here, first on a learned potential. The surface's own atoms could move, but none was added or lost beyond the exchange, which fixes only the net composition. A structure didn't count if a molecule had come off (but for a hydride that hydrogen bonds hold), if two like added atoms had bonded, if one lay among the held atoms, or if it stood over 6 Å above the starting top. DFT calculated 14 of them and relaxed 6, with PET-MAD-S choosing the optimiser's steps. The lowest in this cell needn't be the real surface's form, nor one that it can reach.", "known_errors": "This surface's values haven't been checked against measurements. On elemental metals, r²SCAN+rVV10 overbound 14 measured adatoms by a mean 12% of their bonds (0.41 eV), and RPBE erred by 5%. Against nine measured enthalpies of reactions among main-group gases, the bare electronic energies were off by a mean 2% (0.16 eV) in r²SCAN+rVV10, 8% in RPBE, 5% in rev-vdW-DF2 and 2% in HSE06. Against four of tungsten's fluorides, which also lack spin–orbit coupling, r²SCAN+rVV10 overbound by a mean 7% (0.9 eV). Removal energies haven't been checked against measurements, and aren't etch rates. They can jump by several eV between coverages, with how well the hole heals. Of about 1,600 whose remaining atoms another calculation also reached, a fifth were over 10% lower with the rest in its lowest known form. RPBE's removal energies can be far below the others'. In one test each on Si, TiN and HfO₂, relaxing the slabs in RPBE at its own volume raised them by 1, 5 and 19% (up to 0.65 eV), which closed under a fifth of that difference. A second search, twice as hard and from another seed, ended over 0.05 eV a cell above or below the first in 3 of 78 plain overlayers, and in 33 of 76 rebuilt layers. Those 33 differed by a median 3% of the mean reaction energy (0.04 eV), and four by over 10%. On the same structures and one k-point, VASP differed from our DFT code by a mean 0.7% in both 173 reaction energies (0.01 eV) and 100 removal energies (0.03 eV).", "lowest_structure_in_r²SCAN+rVV10": "The added atoms lie on the surface, and break none of its back bonds.", "reaction_energies_eV (negative is downhill)": [{"reaction": "OH(surface) + HF(g) → F(surface) + H₂O(g)", "mean_from_the_starting_surface": {"r²SCAN+rVV10": -0.34, "RPBE": -0.41, "rev-vdW-DF2": -0.31, "HSE06": -0.37}, "methods_on_its_sign": "they agree", "mean_from_4_to_6_in_the_cell": {"r²SCAN+rVV10": -0.34, "RPBE": -0.39, "rev-vdW-DF2": -0.3, "HSE06": -0.36}}, {"reaction": "OH(surface) + 1/2 F₂(g) → F(surface) + 1/2 O₂(g) + 1/2 H₂(g)", "mean_from_the_starting_surface": {"r²SCAN+rVV10": -0.67, "RPBE": -0.75, "rev-vdW-DF2": -0.6, "HSE06": -0.66}, "methods_on_its_sign": "they agree"}], "taking_off_an_atom": {"about": "The energy to take one atom of the surface into the gas, alone or with ligands from within 5 Å. PET-MAD-S ranked up to 12 unlike atoms that have enough within that reach, mostly with only their own and the nearest others, and DFT relaxed what the easiest of those left behind. That had no further search, so each value is an upper bound on its reaction's energy in this cell. A lone atom was taken from a modified site. Bonds and moves are net changes, since a like atom can drop into the hole. Only these products were tried."}, "the_modified_layer": {"about": "All in r²SCAN+rVV10, as means over each group. For the surface's own atoms, two numbers are the values before and after the modification. Bonds are judged by distance. A back bond joins two of the starting surface's atoms, other than H and terminal groups, and counts as broken once it's 25% longer or another atom has gone into it. ICOHP (more negative for a stronger covalent bond, and not a bond energy) and the bond order ICOBI come from our DFT code's own, still provisional projection, and compare only between bonds of the same elements. Bader's charges are left out where their basins are in doubt. Löwdin's depend on the projection, and show only trends.", "added_atoms": [{"atoms": "6 F, bonded to 1 Si", "height_over_those_Å": 1.45, "Bader_charge_e": -0.86, "Löwdin_charge_e": -0.47, "F–Si": {"length_Å": 1.571, "ICOHP_eV": -9.15, "ICOBI": 0.68}}], "lowest_and_highest_added_atom_over_the_starting_top_Å": [-0.57, -0.1], "mean_distance_to_the_nearest_like_added_atom_Å": {"F": 3.71}, "the_surface's_atoms": [{"atoms": "6 Si, bonded to 1 F of the added atoms", "rise_Å": -0.01, "Bader_charge_e": [3.35, 3.37], "change_of_Löwdin_charge_e": 0.08, "back_bonds_an_atom": {"before": 3.0, "kept": 3.0}, "kept_back_bonds": {"to": "O", "length_Å": [1.618, 1.61], "ICOHP_eV": [-8.98, -9.11], "ICOBI": [0.752, 0.764]}}], "broken_back_bonds_in_the_cell": 0}, "levels_eV": {"about": "The edges are the highest filled and lowest empty levels on the mesh, from the vacuum over the top face. The whole slab's are often states of its untreated back. They are a thin slab's, which may be surface states, and aren't the bulk's ionisation energy or electron affinity.", "edges": {"r²SCAN+rVV10": {"before": {"whole_slab": [-8.3, -1.58]}, "after": {"whole_slab": [-8.82, -1.98]}}, "HSE06": {"before": {"whole_slab": [-9.16, -1.4]}, "after": {"whole_slab": [-9.76, -1.75]}}}, "rise_of_the_vacuum_level_over_the_held_atoms'_potential": {"r²SCAN+rVV10": 0.68, "RPBE": 0.65, "rev-vdW-DF2": 0.65, "HSE06": 0.7}}, "other_structures": {"others_that_r²SCAN+rVV10_relaxed_to_within_0.01_to_0.2_eV_a_cell": 4, "some_with_other_sites_or_bonds (which needn't be the next lowest)": [{"r²SCAN+rVV10_energy_above_this_one_eV_a_cell": 0.45, "added_atoms": "5 F bonded to 1 Si; 1 F bonded to 1 Si, with at least one of those over 0.6 Å above it. Broken bonds of the surface's own: 0."}]}, "structure": {"about": "Relaxed in r²SCAN+rVV10, in Cartesian Å, and without its 53 deepest atoms.", "cell": [[12.857, 0.0, 0.0], [-2.052, 12.692, 0.0], [0.0, 0.0, 28.0]], "added": ["F -0.45 5.34 10.23", "F 3.30 2.16 10.22", "F 4.96 11.64 10.21", "F 12.51 1.56 9.80", "F 1.31 11.10 9.78", "F 8.80 4.78 9.76"], "others": ["H 9.09 7.92 10.73", "H 6.00 8.12 10.26", "O 8.46 8.46 10.25", "O 5.14 7.98 9.85", "O 10.15 10.01 8.84", "O 4.78 3.73 8.84", "O 8.49 0.52 8.83", "O 1.04 6.89 8.83", "Si 8.84 9.07 8.80", "Si 3.49 2.77 8.79", "Si -0.25 5.93 8.78", "Si 5.14 12.25 8.78", "O 11.28 6.76 8.40", "O 5.88 0.40 8.40", "O 2.17 3.60 8.40", "O 7.55 9.94 8.37", "Si 5.06 7.39 8.35", "Si 12.46 1.00 8.33", "Si 1.26 10.54 8.31", "Si 8.74 4.19 8.30", "O -1.57 12.35 8.26", "O 9.63 2.85 8.25", "O 2.17 9.22 8.23", "O 5.94 6.04 8.19", "O 3.53 7.01 8.00", "O -0.24 10.14 7.92", "O 10.95 0.63 7.92", "O 7.23 3.80 7.91", "Si 2.06 7.65 7.84", "Si -1.72 10.79 7.84", "Si 9.48 1.29 7.83", "Si 5.77 4.48 7.82", "O -0.08 4.72 7.72", "O 3.66 1.58 7.72", "O 5.31 11.07 7.70", "O 9.05 7.90 7.69", "O 0.22 2.12 7.34", "Si 0.96 3.55 7.33", "Si 4.68 0.39 7.32", "O 1.84 11.67 7.32", "Si 10.09 6.73 7.31", "O 9.34 5.29 7.30", "Si 6.35 9.90 7.30", "O 5.61 8.46 7.27", "O 1.48 7.47 6.34", "O 10.56 10.65 6.33", "O 8.90 1.14 6.33"]}, "run_times": ["r²SCAN+rVV10 relaxation of the starting surface in our DFT code, with other functionals' single points (112 atoms): 327 s on 16 vCPUs (AMD EPYC).", "r²SCAN+rVV10 relaxations of a gas in our DFT code, with other functionals' single points, 6 runs (2 to 5 atoms): 29 to 1,851 s each on 8 vCPUs (AMD EPYC).", "r²SCAN+rVV10 relaxations with the treatment undone, in our DFT code (112 atoms): 1,133 s on 16 vCPUs (Intel Xeon).", "HSE06 single points in our DFT code, from r²SCAN+rVV10's states (112 atoms): 36 s on one H100.", "basin hopping on the learned potentials PET-MAD-XS and PET-MAD-S (1.6), 2 runs (106 atoms): 1,815 to 2,463 s each on 16 vCPUs (AMD EPYC).", "r²SCAN+rVV10 relaxations of a coverage's candidates in our DFT code, with other functionals' single points (106 atoms): 1,719 s on 16 vCPUs (Intel Xeon).", "relaxations with a learned potential, and not DFT (106 atoms): 1 s on one shared H100.", "r²SCAN+rVV10 relaxations of the surfaces that products leave behind, in our DFT code, with other functionals' single points (101 atoms): 727 s on 16 vCPUs (AMD EPYC).", "HSE06 single points in our DFT code, from r²SCAN+rVV10's states (106 atoms): 46 s on one H200."]}